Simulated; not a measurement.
{"material": "amorphous SiO₂/largely crystalline HfO₂ with an oxide layer of 75% Sc and 25% Ga", "family": "dipole layers between amorphous silica and largely crystalline hafnia", "design": {"dopant": "Ga", "codopant": "Sc", "share": 75}, "added_cations_1e14_per_cm2": {"Ga": 1.81, "Sc": 5.44}, "method": "Learned potentials made this structure. NEP89 quenched the two films, and PET-MAD relaxed them, and then, with every mass set to 25 u, melted the middle of the stack at 5000 K, held it at 3200 K for 4.5 ps, cooled it to 1400 K in 9 ps and then to 100 K, and relaxed it. r²SCAN at 500 eV (PAW, Γ point, dipole correction) then relaxed it for up to 12 steps, towards 0.12 eV/Å. Atoms tagged 0 stayed where the potentials put them, and those tagged 2 moved as one body. The undoped stacks' and crystalline oxides' values were calculated beforehand in the DFT code, with the same PAW files. A threshold shift is the vacuum step of a blank, which is the same stack with a layer of HfO₂, less this stack's.", "check_against_measurements": "This method missed its check: for six elements, differences between mean shifts were 0.32 V off, where 0.25 was allowed and predicting no change gives 0.44. That supports a large change's direction, and not its size. The other quantities are unchecked. No measured shift was compared for Ga. Measured with Sc alone, in other stacks: −0.05 V for a whole film of its oxide, with fixed charge taken out (Adachi et al., ECS Transactions 11(4), 157, 2007).", "limits": "There is no silicon channel, gate metal or fixed charge, and the layer was put at the interface by hand. The potentials have no explicit long-range electrostatics. PET-MAD's energies favour large dipoles more than r²SCAN's do, so it probably exaggerates differences between layers. The slab's free faces can set its gap. The melt's height is fixed by an assumed volume for each oxide, which the added thickness mostly repeats.", "note": "This is one small glass. Its step scatters from glass to glass by 0.6 to 1.2 V, depending on the layer, so only the mean of many is a prediction. A state's shares are as the DFT code divides it among the atoms, and another division would give other shares.", "zero_of_the_shifts": "The blank only adds HfO₂ to HfO₂, which should shift nothing, yet its vacuum step lies 0.26 ± 0.05 V from that of the stack with no layer, for an unknown cause. So the zero of these shifts is unsure by about that much, and those from the blank were mostly more negative than the measured ones. This layer's mean shift is negative from the blank and positive from the stack with no layer, so the calculation doesn't show which way it moves a threshold.", "threshold_shift_of_all_cells_V": {"mean": -0.206, "standard_error": 0.065, "cells": 125, "mean_from_the_stack_with_no_layer": 0.062}, "r2SCAN": {"vacuum_step_hafnia_less_silica_eV": -1.906, "slab_gap_eV": 4.008, "highest_filled_state_shares": {"O": 0.96, "Si": 0.02, "Hf": 0.01, "Sc": 0.01, "Ga": 0.0}, "lowest_empty_state_shares": {"O": 0.4, "Si": 0.0, "Hf": 0.41, "Sc": 0.16, "Ga": 0.02}, "threshold_shift_V": 0.246, "largest_force_left_eV_per_angstrom": 0.098, "dopants": {"Ga": {"effective_coordination_number": 3.94, "oxygen_bond_angstrom": 1.855, "share_of_its_oxygens_on_Si": 0.62, "share_of_its_oxygens_on_Hf": 0.25}, "Sc": {"effective_coordination_number": 4.87, "oxygen_bond_angstrom": 2.068, "share_of_its_oxygens_on_Si": 0.44, "share_of_its_oxygens_on_Hf": 0.6}}, "Si_O_Si_bridges": 41, "oxygens_on_one_Si": 14, "O_O_bonds": 0}, "structure_from_the_learned_potentials": {"cell_angstrom": [10.5, 10.5, 29.0], "elements": "O O O O O O Si O O O O Si O Si O O O O O O Si Si O O O Si O O Si Si O O Si O O O Si Si O O O Si O Si O Si O O O O O Si Si Si O O Si Si O Si O Si O Si O O O Si O O O Si O Hf Hf O O Hf O Hf Hf O O Hf O O Hf O O O O O Hf Hf Hf O O O O O O Hf O Hf O O O Hf O Hf O Hf Hf Hf O O Hf O O O O O O Hf O O O O O O O O Hf O O O Hf Hf O O Hf Hf O O O Sc O O O Sc O Ga O Ga O O Sc Sc O O O Sc Sc O", "tags": "01110010100100101010101110010100001011001011010001100111001001001101110112221122112222222111111122212222122211122111112121111222112112212122211111111111111111111111", "positions_angstrom": [[5.513, 0.102, 5.707], [9.46, 0.704, 9.927], [10.102, 6.133, 12.415], [5.784, 7.321, 10.982], [1.048, 9.253, 6.47], [4.401, 6.578, 8.595], [4.342, 3.529, 9.846], [0.268, 1.223, 5.665], [4.24, 4.681, 10.97], [9.171, 1.807, 7.652], [7.974, 6.078, 5.537], [0.542, 5.466, 13.6], [6.774, 4.021, 6.516], [9.333, 6.546, 8.279], [4.769, 2.162, 10.611], [2.059, 8.61, 8.784], [8.58, 9.531, 11.66], [5.366, 3.629, 8.597], [9.592, 6.489, 9.875], [2.837, 3.448, 9.157], [4.948, 7.766, 9.604], [8.251, 4.642, 6.316], [4.458, 8.359, 13.31], [9.434, 8.576, 14.064], [5.044, 7.652, 15.85], [6.03, 10.327, 8.721], [4.247, 4.987, 6.553], [6.724, 0.126, 10.145], [10.263, 1.562, 8.804], [2.196, 8.717, 10.362], [8.074, 7.434, 7.724], [4.642, 2.486, 6.298], [9.298, 1.867, 6.032], [9.106, 3.44, 5.594], [7.902, 1.569, 11.916], [2.879, 0.58, 6.206], [7.377, 1.483, 13.46], [0.299, 6.256, 10.956], [4.71, 0.629, 8.18], [7.489, 8.835, 5.611], [3.312, 0.72, 12.826], [4.408, 0.924, 6.59], [1.316, 7.519, 10.981], [1.876, 0.807, 12.098], [7.22, 0.104, 7.667], [4.04, 8.66, 14.892], [5.75, 8.758, 8.484], [9.016, 5.047, 7.705], [2.831, 7.26, 6.65], [5.739, 4.241, 15.884], [1.718, 10.111, 11.008], [1.318, 0.357, 6.586], [1.547, 7.996, 7.376], [1.538, 3.413, 10.161], [1.191, 4.909, 10.693], [5.362, 6.015, 13.38], [7.268, 7.373, 6.291], [4.265, 6.544, 6.973], [7.646, 10.448, 13.953], [5.257, 3.793, 6.985], [1.049, 0.831, 8.123], [8.19, 9.147, 13.172], [5.643, 7.14, 6.331], [7.098, 10.354, 6.055], [1.732, 2.277, 11.35], [3.806, 8.57, 10.451], [0.276, 7.023, 7.659], [8.176, 0.385, 10.842], [3.952, 4.471, 18.134], [0.21, 2.981, 9.373], [8.124, 0.929, 5.394], [5.644, 7.461, 12.617], [9.711, 3.069, 16.332], [0.508, 1.896, 23.176], [0.508, 7.151, 23.174], [5.761, 3.049, 23.597], [1.966, 2.102, 18.75], [0.402, 5.655, 19.454], [9.262, 8.3, 23.599], [9.259, 9.736, 22.07], [0.539, 0.869, 19.531], [9.27, 9.887, 20.0], [2.253, 8.298, 23.6], [7.508, 7.152, 23.179], [7.508, 0.646, 21.589], [4.007, 0.646, 21.587], [2.258, 4.485, 22.077], [5.759, 8.3, 23.607], [9.259, 5.858, 23.548], [5.847, 4.713, 19.916], [1.971, 2.263, 15.602], [2.229, 10.26, 19.909], [5.964, 8.827, 17.995], [9.037, 1.346, 17.053], [7.356, 0.874, 19.579], [6.126, 9.727, 19.848], [7.512, 3.373, 21.783], [4.008, 5.898, 21.592], [0.511, 5.889, 21.594], [7.787, 7.868, 17.18], [0.51, 3.363, 21.785], [4.008, 7.149, 23.178], [5.755, 0.608, 23.544], [2.257, 9.734, 22.069], [7.643, 5.804, 15.115], [0.508, 8.613, 21.776], [2.261, 5.856, 23.549], [5.76, 4.489, 22.073], [5.619, 1.86, 19.353], [3.767, 0.897, 19.01], [9.433, 7.095, 19.23], [5.758, 9.737, 22.075], [9.262, 4.487, 22.076], [7.514, 5.82, 19.383], [4.304, 9.869, 17.935], [9.142, 1.838, 19.076], [1.734, 6.636, 16.461], [5.71, 7.094, 18.946], [2.256, 3.045, 23.605], [2.044, 5.925, 13.292], [4.009, 3.372, 21.788], [2.488, 6.955, 18.362], [2.214, 4.88, 20.045], [3.91, 5.93, 19.417], [7.7, 10.253, 17.852], [9.257, 0.606, 23.543], [4.009, 8.62, 21.79], [0.508, 0.639, 21.591], [10.494, 8.113, 16.635], [7.507, 4.749, 17.779], [7.507, 5.899, 21.595], [9.92, 0.475, 15.47], [9.32, 8.821, 18.207], [9.259, 3.048, 23.602], [5.756, 5.858, 23.547], [2.785, 5.124, 15.9], [7.509, 1.902, 23.172], [2.37, 3.531, 17.133], [7.507, 8.62, 21.788], [2.257, 0.604, 23.541], [4.007, 1.898, 23.173], [7.837, 3.894, 15.861], [0.84, 4.978, 17.636], [0.114, 6.114, 15.063], [9.245, 4.668, 19.967], [0.182, 2.258, 14.575], [7.204, 2.245, 16.972], [0.296, 3.892, 13.606], [4.241, 10.204, 15.233], [0.554, 9.555, 14.854], [0.804, 0.574, 13.322], [5.745, 5.971, 15.252], [2.44, 8.282, 15.241], [4.52, 2.029, 12.351], [8.205, 2.577, 14.3], [3.774, 3.201, 13.596], [3.923, 1.641, 15.074], [3.648, 4.956, 12.822], [5.797, 1.681, 13.636], [4.077, 2.125, 17.159], [7.075, 7.976, 13.197], [8.944, 7.216, 15.528], [5.672, 3.431, 17.923], [0.031, 10.471, 17.847]]}, "structure_after_r2SCAN": {"cell_angstrom": [10.5, 10.5, 29.0], "elements": "O O O O O O Si O O O O Si O Si O O O O O O Si Si O O O Si O O Si Si O O Si O O O Si Si O O O Si O Si O Si O O O O O Si Si Si O O Si Si O Si O Si O Si O O O Si O O O Si O Hf Hf O O Hf O Hf Hf O O Hf O O Hf O O O O O Hf Hf Hf O O O O O O Hf O Hf O O O Hf O Hf O Hf Hf Hf O O Hf O O O O O O Hf O O O O O O O O Hf O O O Hf Hf O O Hf Hf O O O Sc O O O Sc O Ga O Ga O O Sc Sc O O O Sc Sc O", "tags": "01110010100100101010101110010100001011001011010001100111001001001101110112221122112222222111111122212222122211122111112121111222112112212122211111111111111111111111", "positions_angstrom": [[5.513, 0.102, 5.707], [9.49, 0.604, 9.841], [10.188, 6.12, 12.421], [5.932, 7.315, 10.909], [1.048, 9.253, 6.47], [4.401, 6.578, 8.595], [4.348, 3.518, 9.836], [0.268, 1.223, 5.665], [4.28, 4.652, 10.981], [9.171, 1.807, 7.652], [7.974, 6.078, 5.537], [0.733, 5.475, 13.518], [6.774, 4.021, 6.516], [9.333, 6.546, 8.279], [4.829, 2.145, 10.552], [2.059, 8.61, 8.784], [8.689, 9.477, 11.57], [5.366, 3.629, 8.597], [9.582, 6.496, 9.879], [2.837, 3.448, 9.157], [4.997, 7.74, 9.594], [8.251, 4.642, 6.316], [4.746, 8.379, 13.232], [9.709, 8.598, 13.95], [5.396, 7.667, 15.755], [6.03, 10.327, 8.721], [4.247, 4.987, 6.553], [6.744, 0.09, 10.148], [10.263, 1.562, 8.804], [2.242, 8.702, 10.351], [8.074, 7.434, 7.724], [4.642, 2.486, 6.298], [9.298, 1.867, 6.032], [9.106, 3.44, 5.594], [8.046, 1.527, 11.839], [2.879, 0.58, 6.206], [7.608, 1.451, 13.399], [0.313, 6.278, 10.931], [4.71, 0.629, 8.18], [7.489, 8.835, 5.611], [3.553, 0.732, 12.754], [4.408, 0.924, 6.59], [1.278, 7.581, 10.984], [2.113, 0.824, 12.036], [7.22, 0.104, 7.667], [4.379, 8.67, 14.816], [5.75, 8.758, 8.484], [9.016, 5.047, 7.705], [2.831, 7.26, 6.65], [6.104, 4.218, 15.761], [1.89, 10.153, 10.944], [1.318, 0.357, 6.586], [1.547, 7.996, 7.376], [1.56, 3.425, 10.176], [1.207, 4.943, 10.635], [5.602, 5.999, 13.308], [7.268, 7.373, 6.291], [4.265, 6.544, 6.973], [7.868, 10.415, 13.897], [5.257, 3.793, 6.985], [1.049, 0.831, 8.123], [8.413, 9.116, 13.104], [5.643, 7.14, 6.331], [7.098, 10.354, 6.055], [1.867, 2.311, 11.365], [3.834, 8.452, 10.48], [0.276, 7.023, 7.659], [8.23, 0.322, 10.775], [4.379, 4.556, 17.947], [0.205, 2.94, 9.464], [8.124, 0.929, 5.394], [5.885, 7.439, 12.541], [10.072, 3.109, 16.167], [0.947, 1.949, 23.007], [0.948, 7.204, 23.005], [6.2, 3.102, 23.428], [2.369, 2.179, 18.625], [0.837, 5.692, 19.292], [9.701, 8.354, 23.43], [9.698, 9.789, 21.901], [0.968, 0.922, 19.365], [9.702, 9.925, 19.833], [2.692, 8.352, 23.431], [7.947, 7.206, 23.01], [7.947, 0.7, 21.42], [4.447, 0.7, 21.418], [2.698, 4.538, 21.908], [6.198, 8.354, 23.437], [9.698, 5.912, 23.378], [6.286, 4.762, 19.74], [2.315, 2.272, 15.527], [2.65, 10.309, 19.748], [6.37, 8.871, 17.852], [9.418, 1.407, 16.932], [7.77, 0.916, 19.422], [6.573, 9.755, 19.703], [7.951, 3.426, 21.614], [4.448, 5.951, 21.423], [0.951, 5.943, 21.425], [8.183, 7.859, 17.106], [0.949, 3.417, 21.616], [4.447, 7.202, 23.009], [6.195, 0.662, 23.375], [2.696, 9.787, 21.9], [7.949, 5.82, 14.978], [0.948, 8.667, 21.607], [2.7, 5.91, 23.38], [6.199, 4.543, 21.904], [6.037, 1.899, 19.219], [4.183, 0.952, 18.866], [9.916, 7.151, 19.046], [6.197, 9.79, 21.906], [9.701, 4.54, 21.907], [7.937, 5.886, 19.198], [4.718, 9.915, 17.828], [9.563, 1.875, 18.954], [2.076, 6.643, 16.288], [6.1, 7.148, 18.805], [2.696, 3.099, 23.436], [2.206, 6.0, 13.194], [4.448, 3.425, 21.619], [2.84, 6.964, 18.187], [2.654, 4.914, 19.883], [4.316, 5.99, 19.241], [8.113, 10.288, 17.69], [9.696, 0.659, 23.374], [4.448, 8.674, 21.62], [0.947, 0.693, 21.422], [10.858, 8.176, 16.439], [7.925, 4.817, 17.61], [7.946, 5.952, 21.426], [10.207, 0.494, 15.349], [9.744, 8.878, 18.047], [9.698, 3.102, 23.433], [6.196, 5.912, 23.378], [3.17, 5.166, 15.702], [7.948, 1.956, 23.003], [2.784, 3.582, 16.996], [7.947, 8.674, 21.619], [2.696, 0.657, 23.372], [4.447, 1.952, 23.004], [8.204, 3.92, 15.696], [1.249, 4.967, 17.485], [0.364, 6.06, 15.025], [9.668, 4.733, 19.798], [0.553, 2.254, 14.467], [7.594, 2.295, 16.879], [0.563, 3.894, 13.501], [4.598, 10.2, 15.176], [0.846, 9.559, 14.768], [1.077, 0.557, 13.274], [6.055, 5.959, 15.151], [2.787, 8.286, 15.135], [4.754, 2.057, 12.3], [8.467, 2.548, 14.192], [4.034, 3.206, 13.562], [4.265, 1.627, 14.998], [3.828, 4.979, 12.857], [6.031, 1.68, 13.588], [4.467, 2.156, 17.049], [7.325, 7.92, 13.141], [9.247, 7.228, 15.408], [6.086, 3.485, 17.801], [0.47, 10.527, 17.682]]}, "run_times": ["melt and quench of 2 cells with the learned potential PET-MAD, 64 runs (164 atoms): 4,152 to 5,146 s each on 4 vCPUs (AMD EPYC).", "r²SCAN relaxation, 127 runs (164 atoms): 97 to 1,127 s each on 16 vCPUs (AMD EPYC, Intel Xeon).", "HSE06 single point, 4 runs (164 atoms): 407 to 981 s each on 16 vCPUs (AMD EPYC, Intel Xeon)."]}